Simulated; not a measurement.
{"film": "amorphous InGaZnO₄ (cooled at 3 K/ps)", "defect": "one added H", "method": "Plane-wave PAW DFT in VASP 6.6.1, with the potentials In_d, Ga_d_GW, Zn, O and H, at 450 eV, in a periodic amorphous cell of about 72 metal atoms, made self-consistent at the one k-point (¼, ¼, ¼). Each run begins with a rough one in PBEsol, which in a charged cell gives a BRMIX warning, as it starts from neutral atoms. Every run is a single point at a structure that r²SCAN relaxed in our DFT code, in a cell that a learned potential had quenched. A defect's structure is a minimum from a search about one site. It needn't be the lowest there, nor its charge the stable one. The cell has one defect for about 100 O, and a uniform background cancels any charge. Its O are matched to the perfect film's by the least movement, which also names any vacant site, and a distance from the defect is from the nearest of that site and its H. The O K edge is the absorption of X-rays by one O's 1s electron, in the dipole approximation, as the mean of three polarisations. The cell is made self-consistent, without spin, with a whole 1s electron or half of one taken from that O and from the cell, in the meta-GGA r²SCAN or LAK. With that density held, the empty levels are found at four special k-points. A line's energy is its level, plus the cost in total energy of the whole hole in the same functional, plus one constant for each method, which puts crystalline ZnO's highest peak at 537.6 eV, the median of seven published spectra, which span 1.1 eV. Lines are Gaussians, 1 eV wide at half height, and there are no vibrations or excitations of a second electron. Everything is for 528 to 548 eV. The edge is where the cross-section first reaches 0.25 Mb, the mean energy is weighted by it, and a peak is a maximum that stands out by 3% of the highest. An initial-state shift is the depth of r²SCAN's 1s level with no hole, less the mean in the perfect cell. For that, the levels of the half of the atoms that lie furthest from the defect are aligned with the perfect cell's. The O is the hydroxyl's, or at a vacancy the one within 4 Å whose level the vacancy changes most, up or down. It's compared with the O at the same site of the perfect film. A film's spectrum would be the mean over all its O. The initial-state shifts aren't corrected for the charged defect's periodic images or background. In, Ga and Zn count as bonded to O within 2.65, 2.35 and 2.5 Å, and to H within 2.45, 2.2 and 2.25, and H to O within 1.3.", "film's_making": "The film is modelled by 8 cubic, periodic and stoichiometric cells of 168 atoms, with no surface and no hydrogen of their own. A learned potential cooled each from a melt, at 3 K/ps from 1,900 to 700 K, at no pressure. r²SCAN relaxed the cells to zero pressure, though a cube keeps a shear stress of about 1 GPa, and aged them: it put a vacancy (neutral, and +2) or a proton at each O, or a hydride beside each metal atom, relaxed, undid that and relaxed again, and kept any form that was over 0.04 eV lower with no O–O or metal–metal bond. A wider search can still find lower ones. A sputtered or ALD film isn't made so, and its structure may differ.", "known_errors": "At three sites in r²SCAN with a whole hole, a 3×3×3 mesh in place of the four k-points changed the cross-section by 1% on average, and moved the edge and peaks by at most 0.1 eV, though a faint peak can come or go. No larger cell was tried, and no second code has repeated a spectrum.", "lab_check": "Six measured peaks of crystalline β-Ga₂O₃, In₂O₃ and Mg(OH)₂ were compared with our nearest ones. On the scale that we had fixed beforehand, from the highest peaks of ZnO and MgO, r²SCAN's with a whole hole were 1.0 eV off on average, or 30% of the peaks' spacing, which misses our bar of 15%. That matched different peaks of MgO, so after seeing the spectra we set the scale here on ZnO alone. On it the miss is 0.5 eV (15%) with a whole hole in either functional, which is no fresh test. Half a hole does as well on the oxides, but gives no separate first peak in the hydroxide. The heights weren't checked, and we found no measured spectrum of a film like these or of a defect.", "series": "O K edges: added H atoms in amorphous InGaZnO₄ (cooled at 3 K/ps)", "cell": {"name": "cell 7, site 81", "atoms_with_no_defect": "In24 Ga24 Zn24 O96", "side_Å": 12.9, "film's_density_g/cm³": 5.88}, "charge": "+1", "hydrogen_is": "a hydroxyl", "atoms_within_4_Å_of_the_defect_or_described_below,_by_their_numbers_in_this_cell,_xyz_in_Å": "H 168: 0.00 0.00 0.00; O 135: 0.69 -0.26 0.69; O 81: -1.37 0.48 -0.81; Ga 27: 1.68 1.19 1.22; In 21: -0.29 -1.51 2.09; Zn 59: -0.70 2.35 -1.01; O 117: 0.77 2.51 0.37; Zn 69: -2.54 0.61 0.71; Ga 29: -1.92 -0.70 -2.09; O 161: -2.23 -1.08 1.66; O 165: -1.00 -2.29 -1.77; O 115: 0.92 -3.13 1.54; O 157: 0.20 2.53 -2.70; O 158: 3.54 1.05 0.92; O 84: 1.28 -1.14 3.46; O 106: -2.58 2.18 1.91; O 124: 2.43 -2.70 -1.51; O 140: -1.39 0.08 -3.70; O 164: 2.13 1.55 2.97", "O": "atom 135", "is": "a hydroxyl's O", "neighbours_(and_how_many_O_each_metal_has)": "Ga at 1.84 Å (4 O), In at 2.12 Å (5 O); H at 1.004 Å", "from_the_defect_Å": 1.0, "in_the_perfect_film": "Ga at 1.77 Å (4 O), In at 2.01 Å (5 O)", "moved_from_there_Å": 0.97, "initial-state_shift_in_r²SCAN_eV": 0.68, "of_which_the_change_from_the_perfect_film_eV": 1.28, "absorption_in_the_perfect_film": {"cross-section_in_Mb_at_every_0.5_eV_from_528_eV": {"r²SCAN, whole hole": "0.00 0.00 0.00 0.01 0.05 0.17 0.32 0.45 0.56 0.66 0.86 0.91 0.84 0.80 0.74 0.62 0.51 0.46 0.47 0.53 0.61 0.64 0.62 0.59 0.53 0.47 0.45 0.47 0.44 0.36 0.35 0.37 0.35 0.32 0.31 0.33 0.38 0.42 0.43 0.42 0.45", "r²SCAN, half a hole": "0.00 0.00 0.00 0.02 0.07 0.15 0.28 0.46 0.56 0.70 0.82 0.87 0.93 0.97 0.92 0.75 0.63 0.59 0.59 0.66 0.74 0.78 0.77 0.71 0.65 0.61 0.61 0.59 0.49 0.43 0.45 0.45 0.41 0.36 0.36 0.40 0.44 0.47 0.46 0.48 0.51", "LAK, whole hole": "0.00 0.00 0.00 0.01 0.08 0.21 0.34 0.47 0.56 0.68 0.87 0.92 0.84 0.75 0.66 0.56 0.46 0.43 0.46 0.53 0.61 0.65 0.62 0.56 0.50 0.45 0.44 0.45 0.41 0.35 0.34 0.35 0.33 0.31 0.31 0.33 0.37 0.41 0.42 0.42 0.45"}, "peaks_in_eV_(and_Mb)": {"r²SCAN, whole hole": "533.3 (0.92), 538.5 (0.64)", "r²SCAN, half a hole": "534.5 (0.97), 538.6 (0.78)", "LAK, whole hole": "533.3 (0.93), 538.5 (0.65)"}, "edge_eV": {"r²SCAN, whole hole": 530.75, "r²SCAN, half a hole": 530.9, "LAK, whole hole": 530.63}, "mean_energy_eV": {"r²SCAN, whole hole": 538.3, "r²SCAN, half a hole": 538.47, "LAK, whole hole": 538.23}}, "absorption_with_the_defect": {"cross-section_in_Mb_at_every_0.5_eV_from_528_eV": {"r²SCAN, whole hole": "0.00 0.00 0.00 0.00 0.00 0.00 0.00 0.00 0.01 0.06 0.14 0.25 0.46 0.64 0.63 0.61 0.72 0.90 1.04 1.02 0.84 0.88 1.09 1.26 1.29 1.10 0.88 0.70 0.54 0.48 0.46 0.49 0.49 0.38 0.28 0.25 0.25 0.27 0.30 0.31 0.31", "r²SCAN, half a hole": "0.00 0.00 0.00 0.00 0.00 0.00 0.00 0.01 0.03 0.08 0.14 0.23 0.35 0.48 0.55 0.55 0.63 0.76 0.90 0.87 0.69 0.66 0.76 0.92 1.02 1.12 1.39 1.55 1.30 0.91 0.75 0.77 0.68 0.53 0.41 0.34 0.34 0.35 0.35 0.34 0.35", "LAK, whole hole": "0.00 0.00 0.00 0.00 0.00 0.00 0.00 0.00 0.01 0.06 0.13 0.25 0.46 0.63 0.63 0.67 0.81 0.93 0.97 0.91 0.78 0.88 1.08 1.22 1.22 1.03 0.83 0.72 0.57 0.49 0.46 0.47 0.47 0.38 0.29 0.25 0.25 0.27 0.30 0.31 0.31"}, "peaks_in_eV_(and_Mb)": {"r²SCAN, whole hole": "534.6 (0.66), 537.2 (1.06), 539.8 (1.31), 543.7 (0.50)", "r²SCAN, half a hole": "537.2 (0.92), 541.4 (1.55)", "LAK, whole hole": "537.0 (0.97), 539.7 (1.24)"}, "edge_eV": {"r²SCAN, whole hole": 533.5, "r²SCAN, half a hole": 533.59, "LAK, whole hole": 533.49}, "mean_energy_eV": {"r²SCAN, whole hole": 539.56, "r²SCAN, half a hole": 540.33, "LAK, whole hole": 539.55}}, "change_from_the_perfect_film_eV": {"edge": {"r²SCAN, whole hole": 2.74, "r²SCAN, half a hole": 2.69, "LAK, whole hole": 2.86}, "mean energy": {"r²SCAN, whole hole": 1.26, "r²SCAN, half a hole": 1.86, "LAK, whole hole": 1.32}}, "run_times": ["r²SCAN ground state, with core levels and field gradients, in VASP, 2 runs (168 to 169 atoms): 1,044 to 1,061 s each on 16 vCPUs (AMD EPYC, Intel Xeon).", "r²SCAN single point with a core hole, and its absorption at that density, in VASP, 2 runs (168 to 169 atoms): 2,655 to 3,163 s each on 16 vCPUs (AMD EPYC).", "r²SCAN single point with half a core hole, and its absorption at that density, in VASP, 2 runs (168 to 169 atoms): 2,467 to 2,647 s each on 16 vCPUs (AMD EPYC).", "LAK single point with a core hole, and its absorption at that density, in VASP, 2 runs (168 to 169 atoms): 2,575 to 3,208 s each on 16 vCPUs (AMD EPYC, Intel Xeon).", "LAK ground state, with core levels and field gradients, in VASP, 2 runs (168 to 169 atoms): 875 to 1,050 s each on 16 vCPUs (Intel Xeon)."]}